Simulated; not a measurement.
{"material": "amorphous Si₅₆Al₃₆Ba₈ oxynitride with 7% N", "family": "silicate glasses and oxynitrides", "design": {"base": "Si", "second": "Al", "second_percent": 36, "third": "Ba", "third_percent": 8, "fourth": null, "fourth_percent": 0, "nitrogen": 7}, "nominal_atomic_percent": {"Al": 13.43, "Ba": 2.98, "N": 4.39, "O": 58.31, "Si": 20.89}, "method": "One cell of this glass, which learned potentials quenched from the melt and DFT then relaxed. One cell's values scatter about the glass's. Springs kept the hot anions from pairing. So fast a quench leaves more disorder than a real glass has, and the composition may really crystallise or unmix. VASP then calculated the cells in r²SCAN+rVV10 at one k-point, without spin. A cell counts as relaxed if no force is over 0.15 eV/Å. A learned potential proposes how the ions follow a strain or a field, and directions in which it slides are pinned. That can leave one cell's modulus a fifth too high. The moduli are Voigt's averages, an upper bound. Neighbours are counted within 1.32 times the cation's usual distance to its three nearest anions, and their means are over the cations. The mean bond length averages each kind of bond's median. The formation energy is from the elements' crystals and molecules, whose runs had their own cutoff and k-meshes, with no correction. The electrons' responses are plain r²SCAN's. The spectrum is of independent electrons on a finer mesh, with the empty bands raised by HSE06's shift. Tauc's line is fitted where α is 30,000 to 200,000 per cm, and no gap is given where it ends well below the cells' lowest transitions. The index is at 633 nm, from ε∞ in a finite field, with that spectrum's dispersion.", "check_against_measurements": {"summary": "Against measurements on dense films and bulk glasses of oxides and oxynitrides, this method's mean error, and its root-mean-square error in a change, were: density 1% low and 5% (45 cases); Young's modulus 18% low and 21% (29 cases); index 1% high and 3% (34 cases); dielectric constant κ 3% low and 37% (76 cases); Tauc gap 13% low and 23% (31 cases, and 1 with no value). Over amorphous materials of all sorts, they were 1% high and 2% for 50 bond lengths, and 1% high and 13% for 53 coordination numbers. No formation energy or thermal conductivity was compared.", "properties": {"density": {"bar": "met", "least_change_taken_as_resolved": "12%"}, "Young's modulus": {"bar": "missed, with an error in a change of 21% (23% among films), against a bar of 11% and 64% for predicting no change", "least_change_taken_as_resolved": "26%"}, "refractive index": {"bar": "missed, with an error in a change of 4.1% among films, against a bar of 3.5% and 19% for predicting no change", "least_change_taken_as_resolved": "7%"}, "dielectric constant κ": {"bar": "missed, with an error in a change of 37% (45% among films), against a bar of 15% and 90% for predicting no change", "least_change_taken_as_resolved": "45%"}, "Tauc gap": {"bar": "missed, with an error in a change of 23%, against a bar of 9% and 39% for predicting no change", "least_change_taken_as_resolved": "26%"}, "mean bond length": {"bar": "missed, with an error in a change of 2.7% among films, against a bar of 2% and 22% for predicting no change", "least_change_taken_as_resolved": "4%"}, "mean coordination number": {"bar": "missed, with an error in a change of 13% (15% among films), against a bar of 10% and 69% for predicting no change", "least_change_taken_as_resolved": "17%"}}}, "atoms_in_the_cell": {"Al": 13, "Ba": 3, "N": 5, "O": 57, "Si": 21}, "density_g_per_cm3": 2.459, "youngs_modulus_gpa": 63.463, "mean_coordination": 4.27, "mean_bond_length_angstrom": 1.839, "formation_energy_ev_per_atom": -2.88, "static_dielectric_constant": 5.258, "refractive_index": 1.511, "tauc_gap_ev": 5.704, "bulk_modulus_gpa": 40.081, "shear_modulus_gpa": 25.671, "electronic_dielectric_constant": 2.25, "hse06_gap_between_levels_at_gamma_ev": 4.49, "failures": [], "structure_from_the_learned_potential": {"cubic_cell_side_angstrom": 11.651, "positions_angstrom": {"Al": [[3.967, 7.687, 9.494], [9.85, 1.565, 4.025], [4.368, 9.019, 1.877], [5.778, 5.638, 8.067], [2.833, 2.98, 2.815], [9.085, 3.511, 2.268], [10.187, 0.497, 6.829], [6.925, 8.164, 8.683], [3.588, 9.952, 7.383], [10.714, 7.94, 6.55], [7.217, 0.665, 5.764], [8.593, 2.699, 6.913], [9.653, 0.554, 1.286]], "Ba": [[6.451, 11.634, 2.473], [1.927, 0.896, 5.371], [9.237, 8.906, 0.486]], "N": [[8.366, 2.07, 5.128], [11.211, 10.651, 0.89], [10.398, 6.218, 7.171], [2.019, 10.846, 7.778], [8.402, 4.395, 6.275]], "O": [[1.168, 6.407, 0.698], [5.848, 9.321, 0.885], [0.22, 3.985, 7.777], [10.436, 3.201, 3.483], [10.432, 0.233, 2.964], [8.555, 11.447, 6.857], [4.458, 9.129, 10.246], [4.207, 5.669, 7.362], [5.587, 11.303, 10.721], [3.797, 2.83, 4.277], [0.169, 8.607, 7.711], [0.705, 10.075, 5.607], [1.588, 6.091, 7.032], [4.598, 2.615, 6.822], [0.322, 5.138, 2.734], [10.711, 3.309, 9.987], [3.784, 9.792, 5.664], [7.072, 1.873, 7.347], [10.55, 1.7, 0.343], [7.614, 6.508, 7.831], [2.24, 11.028, 0.471], [8.406, 11.032, 0.999], [0.087, 4.643, 5.318], [10.006, 2.08, 7.794], [8.07, 4.377, 3.391], [6.128, 3.785, 5.024], [4.747, 8.464, 3.486], [11.075, 11.075, 7.743], [5.598, 7.045, 9.098], [3.194, 8.103, 1.054], [1.061, 8.777, 11.273], [7.297, 10.626, 5.041], [0.537, 3.843, 0.414], [3.345, 8.115, 7.843], [9.585, 4.123, 0.728], [0.665, 11.136, 10.117], [1.415, 11.421, 2.908], [3.44, 7.169, 5.4], [1.308, 2.872, 3.73], [10.907, 1.087, 5.386], [3.165, 1.499, 1.964], [11.645, 7.594, 5.117], [7.06, 9.193, 7.332], [6.231, 4.049, 8.465], [5.287, 1.728, 9.256], [7.137, 9.02, 10.209], [3.97, 10.705, 2.317], [2.146, 8.739, 3.859], [8.669, 1.794, 2.348], [2.682, 4.387, 1.823], [9.313, 8.904, 6.114], [0.889, 1.641, 8.668], [3.1, 0.571, 9.794], [2.767, 6.885, 10.374], [11.348, 9.408, 3.266], [4.788, 10.952, 8.172], [5.701, 1.146, 4.974]], "Si": [[8.839, 5.742, 7.079], [0.171, 3.996, 3.85], [10.743, 3.238, 11.633], [1.239, 4.953, 1.379], [5.035, 2.603, 5.227], [0.201, 5.271, 6.796], [1.671, 0.23, 9.106], [5.788, 9.683, 10.952], [8.074, 9.908, 6.297], [11.345, 2.738, 8.637], [2.726, 11.619, 1.883], [0.871, 10.385, 11.529], [0.66, 8.875, 4.46], [4.669, 0.241, 9.485], [7.734, 3.706, 4.796], [3.085, 6.718, 6.888], [2.098, 7.558, 0.035], [11.583, 10.822, 2.505], [5.733, 2.593, 8.004], [3.606, 8.581, 4.594], [0.583, 10.082, 7.278]]}}, "structure_relaxed_by_dft": {"cubic_cell_side_angstrom": 11.639, "positions_angstrom": {"Al": [[3.962, 7.681, 9.478], [9.839, 1.556, 4.023], [4.378, 9.007, 1.884], [5.788, 5.641, 8.063], [2.828, 2.98, 2.819], [9.083, 3.496, 2.26], [10.186, 0.489, 6.819], [6.911, 8.165, 8.674], [3.601, 9.938, 7.379], [10.697, 7.929, 6.546], [7.211, 0.662, 5.735], [8.572, 2.689, 6.904], [9.65, 0.546, 1.286]], "Ba": [[6.413, 0.088, 2.389], [1.942, 0.877, 5.381], [9.173, 8.893, 0.506]], "N": [[8.361, 2.07, 5.118], [11.183, 10.637, 0.896], [10.387, 6.203, 7.168], [2.022, 10.813, 7.792], [8.392, 4.392, 6.262]], "O": [[1.173, 6.411, 0.705], [5.836, 9.325, 0.881], [0.221, 3.979, 7.772], [10.427, 3.188, 3.475], [10.406, 0.219, 2.971], [8.554, 11.434, 6.831], [4.452, 9.137, 10.208], [4.22, 5.664, 7.351], [5.576, 11.306, 10.717], [3.782, 2.834, 4.283], [0.152, 8.584, 7.727], [0.714, 10.042, 5.621], [1.592, 6.077, 7.034], [4.591, 2.61, 6.821], [0.318, 5.135, 2.731], [10.702, 3.286, 9.978], [3.773, 9.77, 5.66], [7.056, 1.857, 7.333], [10.584, 1.686, 0.369], [7.601, 6.514, 7.815], [2.227, 11.025, 0.48], [8.378, 11.044, 0.975], [0.085, 4.63, 5.316], [9.995, 2.077, 7.777], [8.07, 4.378, 3.374], [6.124, 3.78, 5.008], [4.748, 8.421, 3.48], [11.067, 11.057, 7.74], [5.594, 7.043, 9.097], [3.204, 8.099, 1.05], [1.074, 8.778, 11.256], [7.29, 10.611, 5.016], [0.552, 3.846, 0.408], [3.347, 8.106, 7.83], [9.581, 4.094, 0.716], [0.656, 11.143, 10.117], [1.403, 11.41, 2.915], [3.42, 7.15, 5.386], [1.305, 2.861, 3.722], [10.911, 1.081, 5.378], [3.168, 1.496, 1.974], [11.632, 7.569, 5.119], [7.037, 9.199, 7.328], [6.244, 4.052, 8.447], [5.283, 1.75, 9.267], [7.126, 9.023, 10.2], [3.958, 10.683, 2.335], [2.143, 8.729, 3.847], [8.665, 1.785, 2.347], [2.689, 4.394, 1.831], [9.293, 8.879, 6.112], [0.893, 1.633, 8.632], [3.095, 0.582, 9.795], [2.769, 6.877, 10.362], [11.324, 9.397, 3.286], [4.781, 10.983, 8.144], [5.693, 1.147, 4.957]], "Si": [[8.823, 5.747, 7.052], [0.167, 3.986, 3.846], [10.753, 3.222, 11.622], [1.247, 4.957, 1.382], [5.028, 2.605, 5.224], [0.201, 5.265, 6.791], [1.672, 0.229, 9.101], [5.777, 9.685, 10.937], [8.056, 9.897, 6.282], [11.331, 2.727, 8.619], [2.718, 11.603, 1.894], [0.857, 10.379, 11.522], [0.661, 8.853, 4.461], [4.664, 0.262, 9.475], [7.732, 3.701, 4.78], [3.087, 6.703, 6.879], [2.103, 7.557, 0.034], [11.557, 10.801, 2.511], [5.734, 2.594, 8.0], [3.603, 8.56, 4.584], [0.585, 10.054, 7.292]]}}, "run_times": ["melt and quench on the learned potential PET-MAD-S 1.6 (with VASP's single points, to correct its pressure), 6 runs (99 to 102 atoms): 7,071 to 8,242 s each on 4 vCPUs (AMD EPYC).", "r²SCAN+rVV10 relaxation in VASP, 6 runs (99 to 102 atoms): 529 to 771 s each on 16 vCPUs (AMD EPYC, Intel Xeon).", "r²SCAN response to a field in VASP, 4 runs (99 to 102 atoms): 1,437 to 3,379 s each on 16 vCPUs (AMD EPYC).", "r²SCAN+rVV10 force constants in VASP, 4 runs (99 to 102 atoms): 777 to 929 s each on 16 vCPUs (AMD EPYC).", "r²SCAN+rVV10 elastic constants in VASP, 6 runs (99 to 102 atoms): 677 to 1,478 s each on 16 vCPUs (AMD EPYC, Intel Xeon).", "HSE06 levels in VASP, 4 runs (99 to 102 atoms): 150 to 272 s each on 16 vCPUs (AMD EPYC, Intel Xeon).", "r²SCAN optical spectrum in VASP, 4 runs (99 to 102 atoms): 458 to 733 s each on 16 vCPUs (AMD EPYC, Intel Xeon)."]}